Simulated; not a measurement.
{"formula": "MnN", "space_group": "P-1", "property": "Bader charges", "method": {"name": "r²SCAN, with Bader's analysis of the density", "program": "our DFT code", "known_error": "In our tests on over 100 crystals, our DFT code's and VASP's mean charges of an element differed by 0.01 e in the median, and by about 0.3 e at most, in perchlorates, where our DFT code's match a calculation with all the electrons."}, "notes": ["A Bader charge is not an oxidation state: in a salt it's usually smaller, and in an alloy it also counts how the atoms share the space.", "Our own script averages the atoms' charges, and gives any maximum of the density on a bond between two like atoms of a non-metal or metalloid to those atoms.", "The remaining notes are on the crystal's structure and ground state.", "r²SCAN can choose the wrong magnetic order, or give one to a crystal that really has none."], "caution": "The crystal's structure or ground state is in some doubt; see the notes after the results.", "structure": {"cell": {"a": 3.914, "b": 5.124, "c": 5.234, "alpha": 85.98, "beta": 68.38, "gamma": 68.37}, "sites": [["Mn", "2i", 0.1248, 0.2082, 0.044], ["Mn", "2i", 0.3137, 0.5757, 0.3141], ["N", "2i", 0.1818, 0.4438, 0.691], ["N", "2i", 0.3627, 0.7981, 0.9773]], "relaxed_in": "r²SCAN", "starting_structure": "a calculated one from the Alexandria database"}, "values": {"mean_charges_e": {"Mn": 1.5, "N": -1.5}, "mean_basin_volumes_Å3": {"Mn": 9.9, "N": 12.7}}, "ground_state": {"method": "r²SCAN", "program": "our DFT code", "energy_above_hull_meV_per_atom": 68, "magnetic_order": "antiferromagnetic"}, "notes_on_the_results": {"notes": ["The remaining notes are on the crystal's structure and ground state.", "The crystal's relaxation began in space group I4/m with 8 atoms in the primitive cell, and didn't keep that symmetry.", "The crystal lies 68 meV per atom above another structure of this formula, one from the Materials Project in space group Fm-3m.", "Without a U, the gap in r²SCAN of a compound with moments on an open d shell can be several times too narrow."]}, "run_times": {"this_property": ["Our DFT code, r²SCAN single point with Bader charges (16 atoms, 240 k-points, spin-polarised): 18 s on 16 vCPUs (AMD EPYC)."]}}